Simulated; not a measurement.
{"formula": "Sr2SnMoO6", "space_group": "P2_1/c", "property": "orbital make-up of the electronic states", "method": {"name": "r²SCAN, with Löwdin's projections of the states", "program": "our DFT code", "known_error": "In our tests on 61 crystals, our DFT code and VASP agreed within 0.05 eV on a centre and 1 point on a share nine times in ten, but another choice of orbitals often changes a share by 10 to 60% of itself, and typically moves a centre by 0.1 eV, or by 0.3 for an early metal's d and 0.7 for a metal's p."}, "notes": ["Our DFT code projects the states on free atoms' orbitals, made orthogonal by Löwdin's method, and our own script averages over energy, so counts and shares are approximate.", "A shell's centre is the mean energy of the middle 80% of its filled states, over all its element's atoms, and its marks are the means around their 10% and 90% points. Its count includes its share of the bonds, so a formally empty shell has one too.", "What a shell has below the lowest energy that is counted, as in the 2s bands of N, O and F, is left out, so its count can be short.", "Energies are from the valence-band top, and states are counted down to −12 eV, or −17 for Sn 5s. A shell may have gaps between its marks, so its centre is a mean and needn't be a level. Weight in a distant band can pull a mark far out, and the centre too.", "The shares of the highest filled and the lowest empty state are means over any states that are degenerate with them. Those within 0.3 eV can differ, since a flatter band nearby can outweigh that state.", "The rest of the states lies in shells that aren't named, such as most elements' outer s, or in no orbital, as between the atoms. Most metals' empty p shells aren't projected on, so their neighbours' counts and shares take in part of that weight.", "The empty d shell of Sr is projected on for the shares, and not for the counts.", "The d shell of Sr is wide enough to take in part of the neighbours' states, so its weight in the filled states can be too high.", "These states are calculated without spin–orbit coupling, which would split Sn 5p.", "The remaining notes are on the crystal's structure and ground state.", "r²SCAN can choose the wrong magnetic order, or give one to a crystal that really has none."], "caution": "The crystal's structure or ground state is in some doubt; see the notes after the results.", "values": {"filled_shells": {"Sn 5s": {"electrons_per_atom": 0.6, "centre_eV": -9.28, "lower_mark_eV": -9.6, "upper_mark_eV": -7.2}, "Sn 5p": {"electrons_per_atom": 0.9, "centre_eV": -6.66, "lower_mark_eV": -7.5, "upper_mark_eV": -4.4}, "Mo 4d": {"electrons_per_atom": 3.8, "centre_eV": -4.26, "lower_mark_eV": -7.3, "upper_mark_eV": -0.4}, "O 2p": {"electrons_per_atom": 5.1, "centre_eV": -4.72, "lower_mark_eV": -7.2, "upper_mark_eV": -3.3}}, "shares_within_0.3_eV_of_the_valence_band_top_percent": {"Mo 4d": 62, "O 2p": 32, "Sr 4d": 2, "Sn 5s": 1, "Sn 5p": 1, "the rest": 2}, "shares_within_0.3_eV_of_the_conduction_band_bottom_percent": {"Mo 4d": 69, "O 2p": 23, "Sr 4d": 3, "Sn 5p": 1, "the rest": 3}, "shares_of_the_highest_filled_state_percent": {"Mo 4d": 63, "O 2p": 33, "Sr 4d": 2, "the rest": 2}, "shares_of_the_lowest_empty_state_percent": {"Mo 4d": 75, "O 2p": 16, "Sr 4d": 5, "the rest": 4}, "other_spins_edge_below_the_valence_band_top_eV": 2.9, "other_spins_edge_above_the_conduction_band_bottom_eV": 0.86, "top_and_bottom_have_opposite_spins": false}, "structure": {"cell": {"a": 5.68, "b": 5.662, "c": 9.911, "beta": 124.86}, "sites": [["Sr", "4e", 0.2544, 0.0223, 0.7501], ["Sn", "2a", 0, 0, 0], ["Mo", "2d", 0.5, 0, 0.5], ["O", "4e", 0.1793, 0.0136, 0.2466], ["O", "4e", 0.2651, 0.7207, 0.037], ["O", "4e", 0.3166, 0.2264, 0.0352]], "relaxed_in": "r²SCAN", "starting_structure": "a calculated one from the Alexandria database"}, "ground_state": {"method": "r²SCAN", "program": "our DFT code", "energy_above_hull_meV_per_atom": 83, "magnetic_order": "ferromagnetic", "kind_of_order_is_decided_in_this_method": false}, "notes_on_the_results": {"notes": ["The remaining notes are on the crystal's structure and ground state.", "The magnetic order is undecided, since the lowest states are too close to rank with confidence.", "The gap depends on the order: in r²SCAN and on the same k-points, another state, with opposed spins and no net moment, has a gap of 0.39 eV.", "Without a U, the gap in r²SCAN of a compound with moments on an open d shell can be several times too narrow."]}, "run_times": {"this_property": ["Our DFT code, r²SCAN single point with density of states, 2 runs (20 atoms, 210 k-points, 700-point k-mesh for the density of states, spin-polarised): 1.7 min each on 16 vCPUs (AMD EPYC).", "Of these, the runs added for the analysis of the shells (methods run: r²SCAN) used 27 vCPU-minutes.", "Of these, the runs added for the analysis of the band edges (methods run: r²SCAN) used 27 vCPU-minutes.", "A calculation may also rest on runs that weren't added for it."]}}